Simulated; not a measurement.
{"formula": "Hf2ON2", "space_group": "P1", "property": "refractive index and optical absorption", "method": {"name": "r²SCAN by independent particles, moved to HSE06's gap, without excitons, local fields, phonons or spin–orbit coupling", "program": "dft", "known_error": "In our tests on 54 crystals with direct gaps over 1.2 eV, it missed the refractive index measured below the gap by 3% on average, while Abbe numbers were about a quarter too high, and absorption near the edge was often only half the measured."}, "notes": ["The onsets share the error of HSE06's gap. In our tests on 150 semiconductors to which it gave 1 to 4 eV, HSE06 missed the measured gap by 0.3 eV on average, and was up to about 1 eV too narrow in ionic ones.", "The remaining notes are on the crystal's structure and ground state.", "The gap in r²SCAN is typically 20 to 30% too narrow, by our tests."], "structure": {"cell": {"a": 8.687, "b": 8.694, "c": 8.712, "alpha": 109.42, "beta": 109.42, "gamma": 109.42}, "sites": [["Hf", "1a", 0, 0, 0], ["Hf", "1a", 0.004, 0.5007, 0.4923], ["Hf", "1a", 0.0421, 0.7842, 0.3203], ["Hf", "1a", 0.2206, 0.749, 0.043], ["Hf", "1a", 0.2471, 0.0381, 0.7791], ["Hf", "1a", 0.2557, 0.5307, 0.2738], ["Hf", "1a", 0.2832, 0.314, 0.5338], ["Hf", "1a", 0.4686, 0.2917, 0.249], ["Hf", "1a", 0.5013, 0.0687, 0.569], ["Hf", "1a", 0.509, 0.5634, 0.0704], ["Hf", "1a", 0.5479, 0.7825, 0.819], ["Hf", "1a", 0.7268, 0.2555, 0.0317], ["Hf", "1a", 0.7566, 0.5425, 0.7957], ["Hf", "1a", 0.7684, 0.0332, 0.2854], ["Hf", "1a", 0.7946, 0.8158, 0.5346], ["Hf", "1a", 0.9748, 0.2852, 0.7534], ["O", "1a", 0.2705, 0.9966, 0.0204], ["O", "1a", 0.2893, 0.5876, 0.5603], ["O", "1a", 0.4773, 0.9791, 0.7639], ["O", "1a", 0.483, 0.8156, 0.0492], ["O", "1a", 0.5353, 0.2933, 0.5094], ["O", "1a", 0.7085, 0.023, 0.507], ["O", "1a", 0.72, 0.2742, 0.3057], ["O", "1a", 0.9921, 0.5466, 0.7486], ["N", "1a", 0.0197, 0.7613, 0.5635], ["N", "1a", 0.0268, 0.2648, 0.5222], ["N", "1a", 0.0289, 0.0813, 0.7962], ["N", "1a", 0.2137, 0.2598, 0.254], ["N", "1a", 0.2224, 0.4932, 0.0099], ["N", "1a", 0.2514, 0.0724, 0.5505], ["N", "1a", 0.3091, 0.8095, 0.3202], ["N", "1a", 0.4968, 0.3026, 0.0136], ["N", "1a", 0.5139, 0.5239, 0.8157], ["N", "1a", 0.5292, 0.5662, 0.3316], ["N", "1a", 0.7394, 0.7586, 0.7362], ["N", "1a", 0.764, 0.3015, 0.8239], ["N", "1a", 0.7902, 0.7992, 0.2721], ["N", "1a", 0.7951, 0.0449, 0.0561], ["N", "1a", 0.9824, 0.4974, 0.2418], ["N", "1a", 0.9846, 0.771, 0.0541]], "relaxed_in": "r²SCAN", "starting_structure": "a calculated one from the Materials Project"}, "values": {"refractive_index_at_long_wavelengths": 2.47, "electronic_permittivity": 6.1, "refractive_index_at_589_nm": 2.56, "refractive_index_at_589_nm_by_polarisation": {"at 47° from c": 2.55, "at 27° from a": 2.56, "nearly perpendicular to the ac plane": 2.58}, "birefringence_at_long_wavelengths": 0.027, "birefringence_at_589_nm": 0.033, "abbe_number": 21, "onset_of_direct_absorption_at_1_per_μm_eV": 3.68, "onset_above_band_gap_eV": 0.52, "onset_of_direct_absorption_at_10_per_μm_eV": 4.31, "direct_absorption_at_589_nm_per_μm": 0, "efficiency_of_an_ideal_solar_cell_0.5_μm_thick_by_direct_absorption_percent": 0.9}, "ground_state": {"method": "r²SCAN", "program": "dft", "energy_above_hull_meV_per_atom": 0, "magnetic_order": "none"}, "notes_on_the_results": {"notes": ["Every transition is moved up by 0.75 eV, which makes the least direct gap 3.31 eV, as in HSE06. The band gap in HSE06 is 3.17 eV, and without phonons nothing is absorbed between the two.", "The transition across r²SCAN's least direct gap, at Γ, is weak: its Kane energy 2|p|²/m is 0.10 eV, as a mean over polarisations. The first transition at that point whose mean Kane energy is 1 eV or more lies 1.61 eV higher.", "Direct absorption that is under 1 per μm, but can still matter in a thick piece, begins at the least direct gap of 3.31 eV.", "Some polarisation reaches 1 per μm at 3.61 eV, and at 3.89 eV all of them do, a spread of 0.28 eV. The first polarisation lies at 38° from c and the last at 39° from a, 85° apart.", "Up to 10 eV, the mean ε₂, smoothed by 0.1 eV, has peaks of 7.5 at 5.6 eV and 7.2 at 7.1 eV.", "Sunlight (AM1.5G) offers 1.1 mA/cm² above the band gap of 3.17 eV, of which a film 500 nm thick on a mirror, with no reflection at its front, absorbs 0.3 by direct transitions. With only the radiative loss of a perfect absorber with that gap, a film's efficiency would be 0.9%."]}, "run_times": {"this_property": ["HSE06 single point with band energies (40 atoms, 3×3×3 k-mesh, bands at 8 k-points): 2.3 min on 32 vCPUs (AMD EPYC).", "r²SCAN single point with independent-particle optics (40 atoms, 48 k-points, 464 bands, k·p interpolation between the k-points): 2.6 min on 16 vCPUs (AMD EPYC).", "r²SCAN single point with independent-particle optics (40 atoms, 48 k-points, 1 k-point for the optics, 141 empty bands): 1.7 min on 16 vCPUs (AMD EPYC).", "Together these used 2.4 vCPU-hours."]}}